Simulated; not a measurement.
{"formula": "Ca3Ni3Al", "space_group": "Cmcm", "property": "orbital make-up of the electronic states", "method": {"name": "r²SCAN, with Löwdin's projections of the states", "program": "our DFT code", "known_error": "In our tests on 61 crystals, our DFT code and VASP agreed within 0.05 eV on a centre and 1 point on a share nine times in ten, but another choice of orbitals often changes a share by 10 to 60% of itself, and typically moves a centre by 0.1 eV, or by 0.3 for an early metal's d and 0.7 for a metal's p."}, "notes": ["Our DFT code projects the states on free atoms' orbitals, made orthogonal by Löwdin's method, and our own script averages over energy, so counts and shares are approximate.", "A shell's centre is the mean energy of the middle 80% of its filled states, over all its element's atoms, and its marks are the means around their 10% and 90% points. Its count includes its share of the bonds, so a formally empty shell has one too.", "Energies are from the Fermi level, and states are counted down to −12 eV, or −17 for Al 3p. A shell may have gaps between its marks, so its centre is a mean and needn't be a level. Weight in a distant band can pull a mark far out, and the centre too.", "Densities of states are of both spins, and are converged to about 5%, except beside narrow peaks and in dips. Those at the Fermi level are averaged over about 0.1 eV, so beside a steep edge they take in its tail.", "The rest of the states lies in shells that aren't named, such as most elements' outer s, or in no orbital, as between the atoms. Most metals' empty p shells aren't projected on, so their neighbours' counts and shares take in part of that weight.", "The empty d shell of Ca is projected on for the shares, and not for the counts.", "The d shell of Ca is wide enough to take in part of the neighbours' states, so its weight at the Fermi level can be too high."], "structure": {"cell": {"a": 4.081, "b": 10.561, "c": 13.036}, "sites": [["Ca", "4c", 0, 0.0077, 0.25], ["Ca", "8f", 0, 0.2778, 0.6068], ["Ni", "4c", 0, 0.3285, 0.25], ["Ni", "8f", 0, 0.4343, 0.0864], ["Al", "4a", 0, 0, 0]], "relaxed_in": "r²SCAN", "starting_structure": "a calculated one from the Alexandria database"}, "values": {"filled_shells": {"Ni 3d": {"electrons_per_atom": 9.1, "centre_eV": -1.68, "lower_mark_eV": -2.5, "upper_mark_eV": -0.8}, "Al 3p": {"electrons_per_atom": 2.8, "centre_eV": -2.53, "lower_mark_eV": -4.4, "upper_mark_eV": -0.5}}, "states_at_the_fermi_level_per_eV_per_atom": 0.51, "mean_states_per_eV_per_atom_in_ranges_from_the_fermi_level": {"−1.5 to 0 eV": 1.24, "−0.3 to 0 eV": 0.54, "0 to 0.3 eV": 0.55, "0 to 1.5 eV": 0.65}, "shares_at_the_fermi_level_percent": {"Ni 3d": 36, "Ca 3d": 24, "Al 3p": 14, "the rest": 26}, "states_at_the_fermi_level_per_eV_per_atom_of_its_element": {"Ca 3d": 0.28, "Ni 3d": 0.43, "Al 3p": 0.51}}, "ground_state": {"method": "r²SCAN", "program": "our DFT code", "energy_above_hull_meV_per_atom": 41, "magnetic_order": "none"}, "notes_on_the_results": {"notes": ["Within 1.5 eV of the Fermi level the density of states, per eV and atom and averaged over about 0.1 eV, is highest (3.54) at the lower end of that range. Within 1.5 eV of the Fermi level it is lowest (0.50) at +0.05 eV."]}, "run_times": {"this_property": ["Our DFT code, r²SCAN single point with density of states, 2 runs (14 atoms, 243 k-points, 1,445-point k-mesh for the density of states): 45 to 58 s each on 16 vCPUs (AMD EPYC).", "Of these, the runs added for the analysis of the shells (methods run: r²SCAN) used 12 vCPU-minutes.", "Of these, the runs added for the analysis of the Fermi level (methods run: r²SCAN) used 15 vCPU-minutes.", "A calculation may also rest on runs that weren't added for it."]}}